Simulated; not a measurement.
{"formula": "TlHgO", "space_group": "C2/m", "property": "lattice thermal conductivity", "of": {"temperature_K": 600}, "method": {"name": "the phonons' Boltzmann equation with three-phonon, four-phonon and isotope scattering, and wave-like tunnelling between branches, on forces from r²SCAN+rVV10", "program": "The DFT code, phono3py 4.13 and FourPhonon 1.3, with our own scripts for the force constants", "known_error": "In our tests near 300 K, some in PBEsol, crystals that were too anharmonic for this method or had imaginary modes came out at 0.3 to 4 times the measured value."}, "notes": ["The crystal is taken as perfectly ordered, and any mixing of its elements on one kind of site, as in a solid solution, would usually lower the conductivity, and greatly if their masses differ widely.", "Wavevectors q are in the reciprocal axes of the conventional cell.", "The vibrations are calculated without spin–orbit coupling, which can shift them with such heavy atoms."], "caution": "Some of these results are doubtful; see the notes after them.", "structure": {"cell": {"a": 14.622, "b": 3.594, "c": 5.257, "beta": 91.54}, "sites": [["Tl", "4i", 0.1858, 0, 0.2461], ["Hg", "4i", 0.4355, 0, 0.3304], ["O", "4i", 0.3348, 0, 0.0532]], "relaxed_in": "r²SCAN+rVV10", "starting_structure": "a calculated one from the Open Quantum Materials Database"}, "values": {"conductivity_W_per_m_K": null}, "ground_state": {"method": "r²SCAN+rVV10", "program": "dft", "energy_above_hull_meV_per_atom": 33, "magnetic_order": "none"}, "notes_on_the_results": {"notes": ["The conductivity isn't settled, since in displacements as large as thermal motion's at 600 K the cubic forces are 32.4% of the harmonic ones, and we trust force constants of the lattice at rest only up to 30%. The fitted force constants give no imaginary phonon.", "Its phonons' widths are on average 8.8% of their frequencies, where we trust this perturbation theory only up to 8%. The solution itself came to 1.00 W/(m K), as a mean over directions. That and the figures below may be far off, and count as no values. In our tests, crystals that were too anharmonic mostly came out at 0.4 to 0.9 times their measured conductivities, but CuI at 4 times. The force constants were fitted to the forces in 244 randomly displaced supercells, with Born charges found by perturbation theory with r²SCAN.", "By direction, the solution came to 1.34 W/(m K) along a, 0.66 along b and 0.97 along c, and its principal values are 0.42, 0.66 and 1.93. The lowest lies 37° from c. Across weak bonds the value is the least sure: in three layered crystals, other random supercells moved it by 11 to 24%, and the ratio of the best direction to the worst by up to 37%.", "The heat capacity is 1.76 MJ/(m³ K). In displacements as large as classical thermal motion's, the cubic forces are 32% of the harmonic ones. The strongest bonds set that figure, which says little of a loosely held atom. Over all the modes, most of which carry little heat, the phonons' widths are on average 8.8% of their frequencies. Four-phonon collisions make 23% of the scattering of those that carry the heat.", "Half of the heat is carried by phonons below 30 cm⁻¹, and nine tenths below 88, in a spectrum that reaches 576 and whose widest gap runs from 315 to 481. Half is carried by free paths of over 4.9 nm, in modes that hold 3.6% of the heat capacity. Half is carried by phonons that are faster than 1.2 km/s, and half by those that live longer than 4.4 ps. These medians follow whichever modes still carry the heat, so more scattering can raise them. Those figures are of the mean over directions. In the worst one, half of the heat is carried by modes that hold 0.65% of the heat capacity, and the carriers' velocities have a median component that way of 0.73 km/s, and their lifetimes a median of 7.9 ps. In the best, those are 2.2%, 1.3 km/s and 3.9 ps.", "By frequency, in steps of 20 cm⁻¹ from zero, the shares of the heat are 33, 27, 17, 10, 8 and 2%, with 3% above 120. By branch, counted from the lowest at each wavevector, the first 6 carry 17, 20, 23, 4, 7 and 5%, and the other 12 together 25%.", "These are the 8 modes with the largest shares of the heat on this mesh of 2,210 wavevectors, each with its number of equivalent wavevectors, its frequency, speed and lifetime, and their joint share: branch 3 at q = (1/5, 0, 0), ×2, 12 cm⁻¹, 3.3 km/s, 49 ps, 2.8%; branch 3 at q = (0, 0, 1/13), ×2, 12 cm⁻¹, 3.3 km/s, 44 ps, 2.7%; branch 3 at q = (1/5, 1/17, 0), ×4, 15 cm⁻¹, 2.4 km/s, 23 ps, 1.4%; branch 2 at q = (0, 1/17, 1/13), ×4, 10 cm⁻¹, 1.9 km/s, 30 ps, 1.1%; branch 2 at q = (2/5, 1/17, −1/13), ×4, 14 cm⁻¹, 2.2 km/s, 23 ps, 0.9%; branch 3 at q = (0, 1/17, 0), ×2, 11 cm⁻¹, 1.9 km/s, 36 ps, 0.9%; branch 3 at q = (0, 1/17, 1/13), ×4, 15 cm⁻¹, 2.1 km/s, 17 ps, 0.8%; branch 3 at q = (1/5, 1/17, 1/13), ×4, 24 cm⁻¹, 3.0 km/s, 9.8 ps, 0.8%. The modes nearest Γ also stand for the longer waves that the mesh misses, so their shares, and those of the lowest frequencies, depend on the mesh. The four-phonon rates are sampled at random, so the lifetime and share of a mode that is scattered mostly that way can be far off.", "It would be 27% higher without four-phonon scattering, the same with one isotope of each element, and 1% lower by relaxation times, which treat every collision as resisting the flow. Tunnelling between modes gives 15% of it, or 0.15 W/(m K), which is left out of the shares of the heat above. Our own correction for the longest sound waves, which phono3py's mesh samples poorly, gives 6% of the conductivity. In grains of 100 nm, whose walls scatter every phonon, it is 0.88 W/(m K), or 88% as much. That includes 0.15 W/(m K) of tunnelling, which was calculated again with the walls' scattering added to the modes' widths. Of the heat in those grains, tunnelling aside, half is carried below 36 cm⁻¹ and nine tenths below 92, and the lowest three branches carry 53%. With tunnelling, the conductivity within such a grain is 1.17 W/(m K) along a, 0.60 along b and 0.84 along c. Tunnelling isn't calculated again for the mean values without four-phonon scattering and with one isotope of each element, but is held at 0.15 W/(m K).", "By the fitted force constants, the lowest optical mode at Γ is 40 cm⁻¹, moving the atoms mostly along b, with 52% of its kinetic energy on Hg and 46% on Tl; and the lowest mode of the waves that double the cell, at the zone-boundary point q = (1, 0, 0), is 17 cm⁻¹, moving the atoms mostly along b, with 79% of its kinetic energy on Tl and 15% on Hg. Under 40 cm⁻¹ the fit can be off by tens of cm⁻¹, and can hide a weak instability. A mode can be low because its atoms are heavy, so these shares needn't show which atom is held most loosely.", "At 600 K its phonons are strongly damped. Heat then also shifts their frequencies, which is left out, and can change the value by a third or more.", "Its harmonic spectrum, by frozen waves, leaves it unsettled whether any mode is imaginary.", "The remaining notes are on the crystal's structure and ground state.", "At its size, the gap in r²SCAN+rVV10 is typically 20 to 40% too narrow, by our tests, and can be under half the real one."]}, "run_times": {"this_property": ["Drawing of randomly displaced supercells: 1 s on 4 vCPUs (AMD EPYC).", "r²SCAN+rVV10 single point, 158 runs: from 14 s (18 atoms, 12 k-points) to 36 s (30 atoms, 2×2×2 k-mesh) on 4 vCPUs (Intel Xeon), summing to 62 min.", "r²SCAN+rVV10 single point, 90 runs: from 5 s (30 atoms, 12 k-points) to 47 s (30 atoms, 3×3×3 k-mesh) on 16 vCPUs, summing to 21 min.", "r²SCAN DFPT permittivity and Born charges with their ground state (6 atoms, 162 k-points, 675-point k-mesh for the density and further k-points of its own for the field's response): 34 s on 16 vCPUs (AMD EPYC).", "phono3py and FourPhonon, phonon Boltzmann transport with three-phonon scattering and randomly sampled four-phonon processes, after a fit of force constants to given forces (6 atoms, 2,210 three-phonon q-points): 4.5 min on 16 vCPUs (AMD EPYC).", "Together these used 11 vCPU-hours."]}}